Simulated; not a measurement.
{"step": "O3* → O2* + O*", "covered_by": "PF3*, 3 in the cell, or 2.9 a nm²", "face": "Ir(111)", "about": "Part of a network of reactions for the thermal atomic layer deposition of Ir on itself. The slab was cut from the crystal at rev-vdW-DF2's lattice (a = 3.859 Å), and is 11.1 Å thick, with its lowest 67% of atoms held. In rev-vdW-DF2's tests of this slab with Cl, CO and an adatom, a finer k-mesh than the energies' moved an energy of adsorption by up to 0.02 eV (1.0%), a wider cell (where the site was the same) by 0.05 eV (2.3%), and more held layers by 0.06 eV (2.9%), where the percentages are of those energies' mean size.", "method": "Plane-wave PAW DFT in our DFT code. rev-vdW-DF2 made the structures and vibrations, from starts that learned potentials proposed, and r²SCAN+rVV10, optB88-vdW and RPBE are single points on those structures. optB88-vdW is close kin to rev-vdW-DF2, so their agreement shows little. RPBE has no dispersion, so it binds large fragments too weakly, to the slab and to each other. A star marks what is adsorbed. Energies are electronic, with no zero-point energy unless they say so. PET-MAD ran with D3 dispersion. The slab is Ir96, with its lowest 64 atoms held, in a cell of 1.03 nm² by 27.5 Å, with a dipole correction. Its k-mesh is 2×2 shifted for structures and 3×3 shifted for energies, which are extrapolated from a Gaussian smearing of 0.2 eV. Each energy had a search for lower electronic states. rev-vdW-DF2's also tested for a magnet, and the other methods have spin only where it found one. In a bond or a structure the slab's atoms are marked (s) and the layer's (l), and z is from the slab's highest atom under the layer alone. Atoms count as bonded within 1.22 times the sum of their covalent radii plus 0.1 Å, and hollows of different stacking aren't told apart. Wavenumbers are with the slab held still, so by the reduced mass the stretch of a bond to one of its atoms is too low, by up to about half where that atom is much the lighter. The layer is held still too, so the stretch of a heavy atom's bond to one of its light atoms can be several times too low. The layer's copies are spectators, and whatever the equation names is added to them. Every structure has that same count, which stay whole on the slab but are arranged anew, and its energy is taken against the layer alone, as its own search arranged it, which needn't be the lowest way. What is added can squeeze the spectators into the rest of a small cell, which can cost more than on a wide face at this coverage. Only a metal atom that is added, bare or in a complex, may bond to spectators, and not if one of its ligands is their like. Any other bond to one counts as another species, and so as another step. Whether such a layer would form, or last at a process's temperature, isn't tested here. Each reactant and product is at its lowest found, in a cell of its own with the whole layer. But O3* was sought by landing the free molecule, so a lower form may lie behind a barrier. A path may pass through such a form, and the values still count from the given one.", "the_layer_alone_in_rev-vdW-DF2": {"copies_by_their_bonds": {"P to 1 Ir": 3}}, "search": "The learned potential PET-MAD began 18 scans and 40 guesses with the bonds half made, tried tops in 80 further arrangements of the spectators, and refined the lowest. DFT tried 4 of its lowest paths, and a lower one may exist. Moves between sites, of the spectators too, are taken to be faster than the step.", "known_errors": ["Against 15 barriers of small molecules on Ru, Rh, Ir and NiAl, derived from measurements (three are those of functionals that match molecular beams, one of them RPBE), the mean absolute error was 0.41 eV (46% of the mean size) in rev-vdW-DF2, 0.50 (55%) in r²SCAN+rVV10, 0.35 (39%) in optB88-vdW and 0.16 (18%) in RPBE. On average rev-vdW-DF2 put the 7 from the gas 0.56 eV (77%) too low, the 5 splittings on the surface 0.29 eV (31%) too low and the 3 recombinations 0.28 eV (22%) too high. In rev-vdW-DF2, 29 differences between them of over 0.2 eV (0.87 on average) were 58% off, and 86% had the right sign. So rev-vdW-DF2 missed our pass mark (0.2 eV and 25%, with differences under 50% off and 85% right in sign). RPBE met it. Trends between faces are barely tested. No measured case had a halogen, a precursor or a large ligand, or was on Mo or a silicide.", "That check is of clean faces. Among spectators only two values were checked, water's binding among O on Ru and CO's barrier to burning among O on Rh (with 0.44 of a layer, against the measured 0.5), and the mean absolute error was 0.18 eV (20% of the mean size) in rev-vdW-DF2, 0.33 (37%) in r²SCAN+rVV10, 0.18 (21%) in optB88-vdW and 0.27 (30%) in RPBE. These are too few for a pass.", "A lower arrangement may exist. A fragment that is no step's reactant has seldom had such a start.", "Of 161 random states and tops on covered faces, a search twice as long from another seed found one lower by over 0.1 eV for 29 (18%), by 1.12 eV at most, and only a higher one for 25. It found one for 1 of the 2 that had none.", "In 14 random cases with no spin in the narrower cells, VASP's r²SCAN+rVV10 gave the saddles' heights over their two ends within 0.008 eV of this program's on average (1.0% of their mean size), and 0.04 eV at worst."], "outcome": "On the lowest proposed path DFT found no saddle, and its start relaxed straight to the products. The top is no stationary point: DFT relaxed it with its reacting coordinates held where PET-MAD's path was highest, and with springs on any other bond within the adsorbate that was about to part.", "top_above_the_reactants_eV": {"covered": {"rev-vdW-DF2": -0.02, "r²SCAN+rVV10": 0.01, "optB88-vdW": -0.02, "RPBE": -0.01, "range": "0.03 eV, of values near zero (0.03 eV without RPBE)"}}, "top_above_the_free_molecule_eV": {"covered": {"rev-vdW-DF2": -2.69, "r²SCAN+rVV10": -3.11, "optB88-vdW": -2.8, "RPBE": -1.6, "range": "1.51 eV, 59% of their mean size (0.42 eV without RPBE)", "signs": "agree"}}, "top_above_the_products_eV": {"covered": {"rev-vdW-DF2": 2.07, "r²SCAN+rVV10": 2.19, "optB88-vdW": 2.07, "RPBE": 2.0, "range": "0.19 eV, 9% of their mean size (0.12 eV without RPBE)"}}, "reaction_energy_eV": {"covered": {"rev-vdW-DF2": -2.1, "r²SCAN+rVV10": -2.18, "optB88-vdW": -2.09, "RPBE": -2.01, "range": "0.17 eV, 8% of their mean size (0.09 eV without RPBE)", "signs": "agree"}, "clean": {"rev-vdW-DF2": -2.21, "r²SCAN+rVV10": -2.34, "optB88-vdW": -2.23, "RPBE": -2.12}}, "entrance": "PET-MAD pressed the molecule through the layer onto the slab and lifted it off in several ways, and DFT relaxed only the highest point of the lowest one or two, with the height of its centre held and springs that keep its bonds from stretching far, which can raise it. A point whose layer then moved by over 0.8 Å is passed over, so the easiest way in may be lower. It lay 4.0 Å from the slab, and at -0.24 eV against the free molecule in rev-vdW-DF2. So no clear barrier over the gas was seen, but the potential may hide one further in. The layer moved by up to 0.5 Å in that relaxation, so a point further in may lie higher.", "rates": {"about": "By transition-state theory, at kT/h over the highest in free energy of the top and the two sides, with no tunnelling, diffusion or count of equivalent paths. Where two fragments meet, a constant is per site, and is to be multiplied by both coverages. The adsorbate's atoms vibrate harmonically on a rigid slab, with imaginary modes and those under 50 cm⁻¹ raised to that, which understates the entropy of what is loosely bound. They leave out the layer's own vibrations and the entropy of its arrangements.", "°C": [200, 300, 400], "forward": {"rev-vdW-DF2_zero_point_change_to_the_top_eV": 0.0, "rev-vdW-DF2_prefactor_over_the_top_at_300_°C_per_s": "1.3e+12", "log10_rate_constant_per_s": {"rev-vdW-DF2": [12.4, 12.3, 12.3], "r²SCAN+rVV10": [12.0, 12.0, 12.0], "optB88-vdW": [12.3, 12.3, 12.3], "RPBE": [12.2, 12.2, 12.2], "range": [0.4, 0.3, 0.3], "range_without_RPBE": [0.4, 0.3, 0.3]}}, "backward": {"rev-vdW-DF2_zero_point_change_to_the_top_eV": -0.03, "rev-vdW-DF2_prefactor_over_the_top_at_300_°C_per_s": "1.7e+13", "log10_rate_constant_per_s": {"rev-vdW-DF2": [-8.6, -4.7, -2.0], "r²SCAN+rVV10": [-9.9, -5.8, -2.9], "optB88-vdW": [-8.6, -4.7, -2.0], "RPBE": [-7.8, -4.1, -1.5], "range": [2.1, 1.7, 1.4], "range_without_RPBE": [1.3, 1.1, 0.9]}}, "from_the_gas": {"about": "Of an ideal gas that is trapped at every collision, and then either leaves or takes this step, on 15 sites a nm². It assumes a free way to where the path begins, which may be a ready hole in the layer, so the real chance may be orders of magnitude lower.", "collisions_per_site_and_s_at_10_Pa": [12000.0, 11000.0, 9800.0], "log10_chance_per_collision_if_the_way_in_is_free": {"rev-vdW-DF2": [0.0, 0.0, 0.0], "r²SCAN+rVV10": [0.0, 0.0, 0.0], "optB88-vdW": [0.0, 0.0, 0.0], "RPBE": [0.0, 0.0, 0.0], "range": [0.0, 0.0, 0.0], "range_without_RPBE": [0.0, 0.0, 0.0]}}}, "in_rev-vdW-DF2": {"apart": {"O3*": "O to 1 Ir (×2)", "O*": "O to 3 Ir", "O2*": "O to 1 Ir (×2)"}, "along_the_path": {"top": {"eV_against_the_top_on_the_structures_mesh": 0.0, "parting_O2–O3_Å": 1.58, "bonded": "O to 1 Ir (×3)"}, "after": {"eV_against_the_top_on_the_structures_mesh": -1.86, "parting_O2–O3_Å": 3.26, "bonded": "O to 1 Ir (×2); O to 3 Ir"}}, "at_the_top": {"bonds_to_the_slab_Å": {"O1–Ir(s)": [2.02], "O2–Ir(s)": [2.35], "O3–Ir(s)": [1.93]}, "own_bonds_Å": {"O1–O2": 1.38, "O2–O3": 1.58}, "bader_charge_e": -0.88, "bader_charges_e": {"O1": -0.34, "O2": -0.09, "O3": -0.45}, "work_function_eV": {"the_layer_alone": 5.55, "with_it": 5.71}, "wavenumbers_cm-1": "336i 98 132 219 327 440 534 556 756", "to_the_nearest_spectators_Å": ["O2–F(l) 2.82", "O3–P(l) 3.28", "O3–F(l) 3.55"], "structure_Å": "O1 0.00 0.00 1.79; O2 -0.22 -1.36 1.89; O3 1.18 -2.07 1.70; Ir(s) 0.24 0.46 -0.16; Ir(s) -1.10 -1.92 -0.22; Ir(s) 1.64 -2.00 -0.17; F(l) -1.84 -3.37 3.03; P(l) 4.43 -1.89 2.15; F(l) 1.13 -5.40 2.91"}}, "notes": ["On the clean face's lowest proposed path DFT found no saddle, as it only falls towards the products, so there is no top to compare."], "doubts": ["Some of these results are doubtful; see the notes after them."], "notes_on_the_results": {"doubts": ["O3* has an imaginary mode, of 201i cm⁻¹, so a lower structure may lie near.", "In rev-vdW-DF2 4 of 6 starts of O3* didn't stay as they were. The lowest of those became O2* + O*, 1.93 eV below the given state, which may be short-lived.", "On PET-MAD 23 of 56 starts of O3* broke up, so it may split where it reaches the slab, as most of those starts put it in a ready hole in the layer. Its state is only the lowest that stayed whole.", "In rev-vdW-DF2 1 of 2 starts of O3* on the clean face didn't stay as they were. The lowest of those became O2* + O*, 2.06 eV below the given state, which may be short-lived.", "On PET-MAD 43 of 48 starts of O3* on the clean face broke up, so it may split as it lands. Its state is only the lowest that stayed whole."]}, "run_times": ["a search for a fragment's layers with the learned potential PET-MAD (128 atoms): 2,328 s on 16 vCPUs (AMD EPYC).", "anneals by molecular dynamics, and relaxations with a learned potential, and not DFT (108 atoms): 124 s on one shared H100.", "relaxations with a learned potential, and not DFT (108 atoms): 2 s on one shared H100.", "rev-vdW-DF2 relaxation of a slab in our DFT code, 5 runs (108 atoms): 72 to 139 s each on 16 vCPUs (AMD EPYC, Intel Xeon).", "rev-vdW-DF2 single point on a slab in our DFT code, with a search for lower electronic states, 3 runs (108 to 111 atoms): 36 to 562 s each on 16 vCPUs (AMD EPYC).", "a search for a fragment's poses with the learned potential PET-MAD (99 atoms): 410 s on 16 vCPUs (AMD EPYC).", "a search for a step's saddles with the learned potential PET-MAD, 2 runs (99 to 111 atoms): 1,537 to 2,287 s each on 16 vCPUs (AMD EPYC).", "a search for a fragment's poses among spectators with the learned potential PET-MAD (111 atoms): 1,114 s on 16 vCPUs (Intel Xeon).", "rev-vdW-DF2 search for a saddle and its ends in our DFT code, with the learned potential PET-MAD choosing the steps (111 atoms): 1,826 s on 16 vCPUs (AMD EPYC).", "r²SCAN+rVV10 single point on a slab in our DFT code, with a search for lower electronic states, 2 runs (108 to 111 atoms): 239 to 253 s each on 16 vCPUs (AMD EPYC).", "optB88-vdW single point on a slab in our DFT code, with a search for lower electronic states, 2 runs (108 to 111 atoms): 64 to 126 s each on 16 vCPUs (AMD EPYC, Intel Xeon).", "RPBE single point on a slab in our DFT code, with a search for lower electronic states, 2 runs (108 to 111 atoms): 71 to 216 s each on 16 vCPUs (AMD EPYC, Intel Xeon).", "rev-vdW-DF2 force constants of an adsorbate by finite differences in our DFT code (111 atoms): 429 s on 16 vCPUs (AMD EPYC)."]}